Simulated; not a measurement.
{"formula": "Cu2ZrSb2O4Se2", "space_group": "I4/mmm", "property": "relaxed structure and formation energy", "method": {"name": "r²SCAN", "program": "dft", "known_error": "On oxides and halides in our tests, it missed measured formation enthalpies by 0.07 eV per atom and volumes by 1% on average. Its competing phases and elements may have used any of our builds. Put on one zero, their energies agreed within 0.13 meV per atom in nine of ten, but about one magnetic run in fifty ended in another state."}, "notes": ["A learned potential took the relaxation's first steps, and DFT finished it. No distortion of lower symmetry was looked for, except any that an order of spins or orbitals brings, so the crystal may be unstable against one.", "The values with spin–orbit coupling rest on a further run, with no atom moved. All the others leave it out.", "The hull is built from a list of measured and predicted phases of these elements, in the same method. Most of those were relaxed by a learned potential and then loosely by DFT, which in a few left the potential's cell as it was.", "In our tests the cohesive energies of 22 transition metals missed by 0.4 eV per atom on average, and a compound carries its elements' errors in proportion.", "Our list of phases has no other structure of this formula, so none was compared.", "r²SCAN puts Cu's and Ag's filled d levels too high, so such a compound's gap is typically 0.8 to 1.5 eV too narrow, and can close."], "caution": "Some of these results are doubtful; see the notes after them.", "structure": {"cell": {"a": 3.713, "c": 23.578}, "sites": [["Cu", "4d", 0, 0.5, 0.25], ["Zr", "2a", 0, 0, 0], ["Sb", "4e", 0, 0, 0.3941], ["O", "8g", 0, 0.5, 0.0534], ["Se", "4e", 0, 0, 0.1795]], "relaxed_in": "r²SCAN", "before_relaxation": {"source": "a calculated one from the Alexandria database", "space_group": "I4/mmm", "cell": {"a": 3.745, "c": 23.709}, "sites": [["Cu", "4d", 0, 0.5, 0.25], ["Zr", "2a", 0, 0, 0], ["Sb", "4e", 0, 0, 0.3936], ["O", "8g", 0, 0.5, 0.0537], ["Se", "4e", 0, 0, 0.1791]]}}, "values": {"formation_energy_eV_per_atom": -1.436, "energy_above_hull_meV_per_atom": 101, "cohesive_energy_eV_per_atom": 4.62, "band_gap_eV": 0.0, "states_at_fermi_level_per_eV_per_atom": 0.008, "unenhanced_sommerfeld_coefficient_mJ_per_K2_per_mol_of_atoms": 0.018, "density_g_per_cm3": 6.99, "volume_Å3_per_atom": 14.77, "magnetic_order": "none", "formation_energy_with_spin_orbit_eV_per_atom": -1.428, "band_gap_with_spin_orbit_eV": 0.0, "states_at_fermi_level_with_spin_orbit_per_eV_per_atom": 0.016, "dimensions_of_bonding": 3, "is_polar": false, "nearest_neighbours_Å": {"Sb–O": 2.23, "Zr–O": 2.24, "Cu–Se": 2.49}, "neighbours": {"Cu": "4 Se at 2.49 Å and 4 Cu at 2.63 Å [CuSe₄ tetrahedron, angles 96 to 116°]", "Zr": "8 O at 2.24 Å [ZrO₈ cube]", "Sb": "4 O at 2.23 Å and 4 Se at 3.15 Å", "O": "2 Sb at 2.23 Å and 2 Zr at 2.24 Å", "Se": "4 Cu at 2.49 Å and 4 Sb at 3.15 Å"}, "shortest_distances_of_other_pairs_Å": {"Zr–Sb": 3.62, "Zr–Zr": 3.71, "Sb–Sb": 3.71, "Cu–Sb": 3.87}, "lowest_mixture_of_other_formulas": [{"formula": "Sb2O3", "space_group": "Fd-3m", "share_of_atoms": 0.303, "formation_energy_eV_per_atom": -1.406, "structure_is_from": "the Materials Project"}, {"formula": "ZrO2", "space_group": "P2_1/c", "share_of_atoms": 0.273, "formation_energy_eV_per_atom": -3.742, "structure_is_from": "the Materials Project"}, {"formula": "CuSbSe2", "space_group": "Pnma", "share_of_atoms": 0.242, "formation_energy_eV_per_atom": -0.251, "structure_is_from": "the Materials Project"}, {"formula": "Cu3Se2", "space_group": "P-42_1m", "share_of_atoms": 0.151, "formation_energy_eV_per_atom": -0.191, "structure_is_from": "the Materials Project"}, {"formula": "Cu", "share_of_atoms": 0.03}], "energy_above_that_mixture_meV_per_atom": 101}, "notes_on_the_results": {"notes": ["The states at the Fermi level are averaged over about 0.1 eV. The mesh of k-points doesn't resolve so few, so they and the Sommerfeld coefficient are only rough.", "Through its 4 Se, Cu shares edges with 4 Cu and 4 Sb, and corners with 4 Cu (Cu–Se–Cu 96°) and 8 Sb. Through its 8 O, Zr shares edges with 4 Zr and 8 Sb. Through its 4 O and 4 Se, Sb shares faces with 4 Sb, edges with 4 Cu and 4 Zr, and corners with 8 Cu and 4 Sb.", "The strongest bonds, judged by their lengths, form layers, but the longer bonds between those, of which the shortest is Sb–Se at 3.15 Å, add up to enough for the network to count as three-dimensional.", "The formation energy is relative to fcc Cu, ω-Zr (lower in r²SCAN than its usual form), rhombohedral Sb, O₂ molecules and trigonal Se.", "No lower state came from starting with parallel spins.", "Any gap is under 0.05 eV, as the valence and conduction bands touch or nearly do. They are at most 0.01 eV apart.", "With spin–orbit coupling it has no gap, as the valence and conduction bands touch. Without it there is none, as they touch."]}, "run_times": {"relaxation_and_ground_state": ["The learned potential PET-MAD, first guess at the structure, which DFT may not use (11 atoms): 10 s on 4 vCPUs (AMD EPYC).", "r²SCAN single point, 4 runs (11 atoms): from 9 s (200 k-points, light settings) to 13 s (200 k-points, spin-polarised, light settings) on 4 vCPUs (AMD EPYC), summing to 46 s.", "r²SCAN relaxation, 2 runs (11 atoms): 11 s (675 k-points, 2 steps) and 13 s (256 k-points, 7 steps) on 16 vCPUs (AMD EPYC).", "r²SCAN single point with band energies, 2 runs (11 atoms, 288 k-points): 9 s (bands at 153 k-points) and 22 s (bands at 462 k-points) on 16 vCPUs (AMD EPYC).", "r²SCAN single point with band energies, 2 runs (11 atoms, 288 k-points, bands at 10 k-points): 12 to 13 s each on 4 vCPUs (AMD EPYC).", "r²SCAN single point with density of states (11 atoms, 144 k-points, 1,152-point k-mesh for the density of states): 23 s on 4 vCPUs (AMD EPYC).", "r²SCAN+SOC single point with density of states (11 atoms, 144 k-points, 1,152-point k-mesh for the density of states): 26 s on 16 vCPUs (AMD EPYC).", "r²SCAN+SOC single point with band energies (11 atoms, 144 k-points, bands at 9 k-points): 11 s on 16 vCPUs (AMD EPYC).", "Together these used 31 vCPU-minutes."]}}